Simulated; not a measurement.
{"formula": "Y4InSn3", "space_group": "Pmm2", "property": "electric field gradients and quadrupole couplings", "method": {"name": "r²SCAN", "program": "dft", "known_error": "In our tests on 74 crystals, 83 quadrupole couplings of various elements lay typically 10% from the measured ones, and within 25% four times in five, though small ones can be far off."}, "notes": ["The gradients are for atoms at rest. Vzz is the tensor's principal value of largest size. A coupling is the size of eQVzz/h, for the isotope's tabulated quadrupole moment Q (Stone, IAEA, INDC(NDS)-0833, 2021). A site's number counts its element's sites in the structure's order.", "Spin–orbit coupling is left out, which can move the gradients at and beside In and Sn. In our tests it moved some heavy elements' by next to nothing, and Bi's in Bi₂Se₃ by over half."], "caution": "Some of these results are doubtful; see the notes after them.", "structure": {"cell": {"a": 4.287, "b": 4.528, "c": 11.421}, "sites": [["Y", "1a", 0, 0, 0], ["Y", "1b", 0, 0.5, 0.4995], ["Y", "1c", 0.5, 0, 0.2712], ["Y", "1d", 0.5, 0.5, 0.7709], ["In", "1a", 0, 0, 0.724], ["Sn", "1b", 0, 0.5, 0.2283], ["Sn", "1c", 0.5, 0, 0.5479], ["Sn", "1d", 0.5, 0.5, 0.0436]], "relaxed_in": "r²SCAN", "starting_structure": "a guess, made by putting other elements into a structure that a learned potential had relaxed, and scaling its cell"}, "values": {"sites": {"Y1": {"Vzz_1e21_V_per_m2": -0.36, "asymmetry": 0.4}, "Y2": {"Vzz_1e21_V_per_m2": 0.78, "asymmetry": 0.03}, "Y3": {"Vzz_1e21_V_per_m2": -0.42, "asymmetry": 0.82}, "Y4": {"Vzz_1e21_V_per_m2": -2.24, "asymmetry": 0.16}, "In": {"Vzz_1e21_V_per_m2": -10.7, "asymmetry": 0.53, "Vzz_axis": "along b", "isotope": "115In", "quadrupole_coupling_size_MHz": 200, "highest_NQR_line_MHz": 32.6}, "Sn1": {"Vzz_1e21_V_per_m2": -13.3, "asymmetry": 0.22}, "Sn2": {"Vzz_1e21_V_per_m2": -9.53, "asymmetry": 0.07}, "Sn3": {"Vzz_1e21_V_per_m2": -13.6, "asymmetry": 0.23}}}, "ground_state": {"method": "r²SCAN", "program": "dft", "energy_above_hull_meV_per_atom": 19, "magnetic_order": "none"}, "notes_on_the_results": {"notes": ["By Löwdin's projections, In's p orbital along the axis of Vzz holds 0.97 electrons, and the two across it 0.77 each on average. These counts move charge from anions to cations, so they compare only between sites with like neighbours, and to about 0.03 electron. In our tests an imbalance of under 0.2 electron followed the gradient poorly.", "At Y1, Y2, Y3, Y4, Sn1, Sn2 and Sn3, a coarser mesh of k-points may change the gradient by up to a quarter, or by 0.04 × 10²¹ V/m² where it is small.", "Where the asymmetry is near 1, Vzz's sign and axis say little."]}, "run_times": {"this_property": ["r²SCAN single point with electric field gradients, 2 runs (8 atoms): 16 s (800 k-points) and 30 s (1,800 k-points) on 16 vCPUs (AMD EPYC).", "r²SCAN single point (8 atoms, 384 k-points): 44 s on 4 vCPUs (AMD EPYC).", "Together these used 15 vCPU-minutes."]}}